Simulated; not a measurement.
{"formula": "K3NaV2Cl9", "space_group": "C2/m", "property": "electric field gradients and quadrupole couplings", "method": {"name": "r²SCAN+U+rVV10 (U = 1 eV on V)", "program": "dft", "known_error": "In our tests on 74 crystals, none a known magnet or with a U, 83 quadrupole couplings lay typically 10% from the measured ones, but small ones can be far off, and in four salts with nearly degenerate d orbitals Fe's Mössbauer splittings were mostly 1.6 to 3 times too large."}, "notes": ["The gradients are for atoms at rest. Vzz is the tensor's principal value of largest size. A coupling is the size of eQVzz/h, for the isotope's tabulated quadrupole moment Q (Stone, IAEA, INDC(NDS)-0833, 2021). A site's number counts its element's sites in the structure's order.", "The gradients are those of the magnetic state, whose order, uneven filling of the orbitals or slight distortion can give a site a gradient or an asymmetry that the structure's symmetry forbids. Where it makes a site's atoms differ, the largest is given. An NQR line leaves out the hyperfine field of that order, which would split it.", "The remaining notes are on the crystal's structure and ground state.", "In our tests on five chlorides and bromides, the gap in r²SCAN with a U was up to 1.5 eV too narrow.", "r²SCAN+U+rVV10 can choose the wrong magnetic order, or give one to a crystal that really has none.", "With a U, an order of the d orbitals can distort a crystal far more than it really does."], "caution": "The crystal's structure or ground state is in some doubt; see the notes after the results.", "structure": {"cell": {"a": 12.105, "b": 7.058, "c": 8.674, "beta": 90.51}, "sites": [["K", "2a", 0, 0, 0], ["K", "4i", 0.3318, 0, 0.3489], ["Na", "2c", 0, 0, 0.5], ["V", "4i", 0.3351, 0, 0.837], ["Cl", "2b", 0, 0.5, 0], ["Cl", "4e", 0.25, 0.25, 0], ["Cl", "4i", 0.1735, 0, 0.6821], ["Cl", "8j", 0.0861, 0.2591, 0.3194]], "relaxed_in": "r²SCAN+U+rVV10 (U = 1 eV on V)", "starting_structure": "a calculated one from the Alexandria database"}, "values": {"sites": {"K1": {"Vzz_1e21_V_per_m2": -0.39, "asymmetry": 0.45, "isotope": "39K", "quadrupole_coupling_size_MHz": 0.566, "highest_NQR_line_MHz": 0.292}, "K2": {"Vzz_1e21_V_per_m2": 0.28, "asymmetry": 0.21, "isotope": "39K", "quadrupole_coupling_size_MHz": 0.412, "highest_NQR_line_MHz": 0.208}, "Na": {"Vzz_1e21_V_per_m2": -0.122, "asymmetry": 0.16, "isotope": "23Na", "quadrupole_coupling_size_MHz": 0.306, "highest_NQR_line_MHz": 0.154}, "V": {"Vzz_1e21_V_per_m2": -3.75, "asymmetry": 0.13, "isotope": "51V", "quadrupole_coupling_size_MHz": 4.72, "highest_NQR_line_MHz": 1.01}, "Cl1": {"Vzz_1e21_V_per_m2": 10.3, "asymmetry": 0.46, "Vzz_axis": "towards a neighbouring V", "isotope": "35Cl", "quadrupole_coupling_size_MHz": 20.3, "highest_NQR_line_MHz": 10.5}, "Cl2": {"Vzz_1e21_V_per_m2": 11.4, "asymmetry": 0.06, "Vzz_axis": "towards a neighbouring V", "isotope": "35Cl", "quadrupole_coupling_size_MHz": 22.5, "highest_NQR_line_MHz": 11.3}, "Cl3": {"Vzz_1e21_V_per_m2": 7.38, "asymmetry": 0.3, "Vzz_axis": "along its bonds to Na and V", "isotope": "35Cl", "quadrupole_coupling_size_MHz": 14.6, "highest_NQR_line_MHz": 7.4}, "Cl4": {"Vzz_1e21_V_per_m2": 7.63, "asymmetry": 0.09, "Vzz_axis": "along its bonds to Na and V", "isotope": "35Cl", "quadrupole_coupling_size_MHz": 15.1, "highest_NQR_line_MHz": 7.55}}}, "ground_state": {"method": "r²SCAN+U+rVV10", "program": "dft", "energy_above_hull_meV_per_atom": 40, "magnetic_order": "antiferromagnetic", "kind_of_order_is_decided_in_this_method": false}, "notes_on_the_results": {"notes": ["By Löwdin's projections, Cl1's p orbital along the axis of Vzz holds 1.74 electrons, and the two across it 1.92 each on average; Cl2's p orbital along the axis of Vzz holds 1.75 electrons, and the two across it 1.94 each on average; Cl4's p orbital along the axis of Vzz holds 1.78 electrons, and the two across it 1.94 each on average. These counts move charge from anions to cations, so they compare only between sites with like neighbours, and to about 0.03 electron. In our tests an imbalance of under 0.2 electron followed the gradient poorly.", "The remaining notes are on the crystal's structure and ground state.", "The crystal's relaxation began in space group P-3m1 with 15 atoms in the primitive cell, and didn't keep that symmetry.", "The magnetic order is undecided, since a last start reached a state below the one that is given, and no other orders were tried there.", "Relaxed from bonds that are long and short in turn from ion to ion, which the starting structure's symmetry forbids, the crystal reaches a state with parallel spins that lies 41 meV per V below the state that is given. That shifts atoms by up to 0.54 Å, and the gain includes any tilts or other moves that come with it. So it would distort, and the values are the undistorted crystal's.", "The electrons with a U may settle in several states, and this is the lowest that a search found in this cell."]}, "run_times": {"this_property": ["r²SCAN+U+rVV10 single point with electric field gradients (30 atoms, 144 k-points, spin-polarised): 78 s on 16 vCPUs (Intel Xeon).", "r²SCAN+U+rVV10 single point (30 atoms, 144 k-points, spin-polarised): 2.6 min on 16 vCPUs (Intel Xeon).", "Together these used 62 vCPU-minutes."]}}